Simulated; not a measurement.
{"formula": "Ba2Mg17", "space_group": "R-3m", "property": "shifts of the vibrations at Γ with pressure", "method": {"name": "harmonic modes at Γ, from force constants by perturbation theory in r²SCAN, in cells with 2% less and more volume, with the shape and atoms relaxed", "program": "The DFT code, with our own scripts for the modes and their slopes", "known_error": "In our only test on a metal, Sb, the slope was nearly twice the measured one, while in 14 insulators without moments, half of 62 measured slopes, all under 10 cm⁻¹ per GPa, were met within 0.4."}, "notes": ["A Grüneisen parameter is −d ln ν/d ln V, and a slope is that times the frequency over the bulk modulus, both at zero pressure and 0 K.", "In our tests, two codes' Grüneisen parameters differed by up to 0.15 for lines above 170 cm⁻¹, and mostly by up to 0.4 for those from 90 to 150, and none under 90 was compared. For a line near 90 cm⁻¹ that pressure softens fast, they were −5.9 and −4.4.", "In our tests on 20 non-magnetic metals in r²SCAN, 1.5 times the k-points along each axis changed the highest line's Grüneisen parameter by 3% or less in 18, and by 10 and 14% in the other two.", "The k-points can move a metal's low modes far: in our tests a denser mesh raised one by half in one metal, and made a large imaginary one real in another."], "caution": "Some of these results are doubtful; see the notes after them.", "structure": {"cell": {"a": 10.623, "c": 15.527}, "sites": [["Ba", "6c", 0, 0, 0.3388], ["Mg", "6c", 0, 0, 0.0976], ["Mg", "9d", 0.5, 0, 0.5], ["Mg", "18f", 0.2916, 0, 0], ["Mg", "18h", 0.1661, 0.8339, 0.1798]], "relaxed_in": "r²SCAN", "starting_structure": "a calculated one from the Materials Project"}, "values": {"highest_mode_slope_cm-1_per_GPa": 12.1, "highest_mode_gruneisen_parameter": 1.38, "least_gruneisen_parameter_of_modes_from_50_cm-1": 0.5, "modes": [{"frequency_cm-1": 69, "symmetry": "Eg", "allowed_in": "Raman", "gruneisen_parameter": 1.2, "slope_cm-1_per_GPa": 2.6, "kinetic_energy_and_motion": "Ba 83%, Mg 17%"}, {"frequency_cm-1": 70, "symmetry": "A1g", "allowed_in": "Raman", "gruneisen_parameter": 1.2, "slope_cm-1_per_GPa": 2.7, "kinetic_energy_and_motion": "Ba 97%"}, {"frequency_cm-1": 91, "symmetry": "A2u", "allowed_in": "infrared", "gruneisen_parameter": 1.2, "slope_cm-1_per_GPa": 3.5, "kinetic_energy_and_motion": "Ba 57%, Mg 43%"}, {"frequency_cm-1": 98, "symmetry": "Eg", "allowed_in": "Raman", "gruneisen_parameter": 0.8, "slope_cm-1_per_GPa": 2.4, "kinetic_energy_and_motion": "Mg 87%"}, {"frequency_cm-1": 99, "symmetry": "Eu", "allowed_in": "infrared", "gruneisen_parameter": 1.4, "slope_cm-1_per_GPa": 4.4, "kinetic_energy_and_motion": "Ba 52%, Mg 48%"}, {"frequency_cm-1": 114, "symmetry": "A2u", "allowed_in": "infrared", "gruneisen_parameter": 0.5, "slope_cm-1_per_GPa": 1.8, "kinetic_energy_and_motion": "Mg 100%"}, {"frequency_cm-1": 120, "symmetry": "A1u", "allowed_in": "neither Raman nor infrared", "gruneisen_parameter": 1.3, "slope_cm-1_per_GPa": 4.8, "kinetic_energy_and_motion": "Mg 100%"}, {"frequency_cm-1": 126, "symmetry": "Eg", "allowed_in": "Raman", "gruneisen_parameter": 1.1, "slope_cm-1_per_GPa": 4.2, "kinetic_energy_and_motion": "Mg 100%"}, {"frequency_cm-1": 127, "symmetry": "Eu", "allowed_in": "infrared", "gruneisen_parameter": 1.3, "slope_cm-1_per_GPa": 5.0, "kinetic_energy_and_motion": "Mg 97%"}, {"frequency_cm-1": 128, "symmetry": "A1g", "allowed_in": "Raman", "gruneisen_parameter": 0.8, "slope_cm-1_per_GPa": 3.0, "kinetic_energy_and_motion": "Mg 100%"}, {"frequency_cm-1": 135, "symmetry": "A2u", "allowed_in": "infrared", "gruneisen_parameter": 0.8, "slope_cm-1_per_GPa": 3.3, "kinetic_energy_and_motion": "Mg 99%"}, {"frequency_cm-1": 138, "symmetry": "A2g", "allowed_in": "neither Raman nor infrared", "gruneisen_parameter": 1.1, "slope_cm-1_per_GPa": 4.5, "kinetic_energy_and_motion": "Mg 100%"}, {"frequency_cm-1": 141, "symmetry": "Eu", "allowed_in": "infrared", "gruneisen_parameter": 1.2, "slope_cm-1_per_GPa": 5.3, "kinetic_energy_and_motion": "Mg 97%"}, {"frequency_cm-1": 147, "symmetry": "Eu", "allowed_in": "infrared", "gruneisen_parameter": 1.3, "slope_cm-1_per_GPa": 6.1, "kinetic_energy_and_motion": "Mg 99%"}, {"frequency_cm-1": 155, "symmetry": "Eg", "allowed_in": "Raman", "gruneisen_parameter": 1.8, "slope_cm-1_per_GPa": 8.6, "kinetic_energy_and_motion": "Mg 97%"}, {"frequency_cm-1": 159, "symmetry": "Eg", "allowed_in": "Raman", "gruneisen_parameter": 1.6, "slope_cm-1_per_GPa": 7.8, "kinetic_energy_and_motion": "Mg 99%"}, {"frequency_cm-1": 164, "symmetry": "Eu", "allowed_in": "infrared", "gruneisen_parameter": 1.6, "slope_cm-1_per_GPa": 8.2, "kinetic_energy_and_motion": "Mg 100%"}, {"frequency_cm-1": 167, "symmetry": "A2u", "allowed_in": "infrared", "gruneisen_parameter": 1.2, "slope_cm-1_per_GPa": 6.1, "kinetic_energy_and_motion": "Mg 99%"}, {"frequency_cm-1": 169, "symmetry": "Eu", "allowed_in": "infrared", "gruneisen_parameter": 1.4, "slope_cm-1_per_GPa": 7.3, "kinetic_energy_and_motion": "Mg 100%"}, {"frequency_cm-1": 169, "symmetry": "A1g", "allowed_in": "Raman", "gruneisen_parameter": 1.5, "slope_cm-1_per_GPa": 8.0, "kinetic_energy_and_motion": "Mg 99%"}, {"frequency_cm-1": 173, "symmetry": "A2g", "allowed_in": "neither Raman nor infrared", "gruneisen_parameter": 1.32, "slope_cm-1_per_GPa": 7.1, "kinetic_energy_and_motion": "Mg 100%"}, {"frequency_cm-1": 173, "symmetry": "A1u", "allowed_in": "neither Raman nor infrared", "gruneisen_parameter": 1.56, "slope_cm-1_per_GPa": 8.3, "kinetic_energy_and_motion": "Mg 100%"}, {"frequency_cm-1": 180, "symmetry": "Eu", "allowed_in": "infrared", "gruneisen_parameter": 1.19, "slope_cm-1_per_GPa": 6.6, "kinetic_energy_and_motion": "Mg 100%"}, {"frequency_cm-1": 182, "symmetry": "A1g", "allowed_in": "Raman", "gruneisen_parameter": 1.75, "slope_cm-1_per_GPa": 9.8, "kinetic_energy_and_motion": "Mg 100%"}, {"frequency_cm-1": 184, "symmetry": "A2u", "allowed_in": "infrared", "gruneisen_parameter": 1.42, "slope_cm-1_per_GPa": 8.0, "kinetic_energy_and_motion": "Mg 100%"}, {"frequency_cm-1": 201, "symmetry": "A2g", "allowed_in": "neither Raman nor infrared", "gruneisen_parameter": 1.43, "slope_cm-1_per_GPa": 8.8, "kinetic_energy_and_motion": "Mg 100%"}, {"frequency_cm-1": 201, "symmetry": "Eg", "allowed_in": "Raman", "gruneisen_parameter": 1.36, "slope_cm-1_per_GPa": 8.4, "kinetic_energy_and_motion": "Mg 100%"}, {"frequency_cm-1": 222, "symmetry": "A1g", "allowed_in": "Raman", "gruneisen_parameter": 1.18, "slope_cm-1_per_GPa": 8.1, "kinetic_energy_and_motion": "Mg 99%"}, {"frequency_cm-1": 224, "symmetry": "Eg", "allowed_in": "Raman", "gruneisen_parameter": 1.21, "slope_cm-1_per_GPa": 8.3, "kinetic_energy_and_motion": "Mg 100%"}, {"frequency_cm-1": 225, "symmetry": "Eu", "allowed_in": "infrared", "gruneisen_parameter": 1.53, "slope_cm-1_per_GPa": 10.6, "kinetic_energy_and_motion": "Mg 100%"}, {"frequency_cm-1": 227, "symmetry": "A2u", "allowed_in": "infrared", "gruneisen_parameter": 1.38, "slope_cm-1_per_GPa": 9.7, "kinetic_energy_and_motion": "Mg 100%"}, {"frequency_cm-1": 231, "symmetry": "Eu", "allowed_in": "infrared", "gruneisen_parameter": 1.41, "slope_cm-1_per_GPa": 10.1, "kinetic_energy_and_motion": "Mg 100%"}, {"frequency_cm-1": 245, "symmetry": "Eg", "allowed_in": "Raman", "gruneisen_parameter": 1.66, "slope_cm-1_per_GPa": 12.5, "kinetic_energy_and_motion": "Mg 100%"}, {"frequency_cm-1": 271, "symmetry": "Eu", "allowed_in": "infrared", "gruneisen_parameter": 1.38, "slope_cm-1_per_GPa": 11.6, "kinetic_energy_and_motion": "Mg 100%"}, {"frequency_cm-1": 282, "symmetry": "A1u", "allowed_in": "neither Raman nor infrared", "gruneisen_parameter": 1.53, "slope_cm-1_per_GPa": 13.3, "kinetic_energy_and_motion": "Mg 100%"}, {"frequency_cm-1": 283, "symmetry": "A2u", "allowed_in": "infrared", "gruneisen_parameter": 1.38, "slope_cm-1_per_GPa": 12.1, "kinetic_energy_and_motion": "Mg 100%"}], "bulk_modulus_GPa": 32, "percent_change_of_axes_for_1_percent_of_volume": {"a": 0.34, "c": 0.32}}, "ground_state": {"method": "r²SCAN", "program": "dft", "energy_above_hull_meV_per_atom": 0, "magnetic_order": "none"}, "notes_on_the_results": {"notes": ["If it's really a metal, free electrons largely hide the infrared lines.", "A separate calculation of its harmonic spectrum, by frozen waves, found no imaginary mode at its own wavevectors."]}, "run_times": {"this_property": ["r²SCAN relaxation in a fixed cell, 5 runs (19 atoms, 6×6×6 k-mesh): from 16 s (1 step) to 27 s (3 steps) on 16 vCPUs (AMD EPYC), summing to 99 s.", "r²SCAN DFPT Γ-point phonons with their ground state, 3 runs (19 atoms, 6×6×6 k-mesh): 39 to 48 min each on 16 vCPUs (AMD EPYC), summing to 2.2 h.", "Together these used 35 vCPU-hours."]}}